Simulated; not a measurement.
{"formula": "LaYAu4", "space_group": "P4/mmm", "property": "plasma frequency and Fermi velocity", "method": {"name": "r²SCAN", "program": "The DFT code and BoltzTraP2 26.3.1", "known_error": "In our tests on 28 metals, its plasma frequencies missed the measured ones by 13% in the median and were mostly too high, most of all in the magnets Fe and FeSn, at 1.7 and 2.6 times the measured."}, "notes": ["BoltzTraP2 interpolated the bands from 360 irreducible k-points. The sums over the Fermi surface are at 300 K, without spin–orbit coupling. The plasma frequency is Drude's, unscreened. All electrons are taken to have one mean free path λ, which isn't calculated. Correlations that make electrons heavier are left out."], "structure": {"cell": {"a": 3.808, "c": 9.255}, "sites": [["La", "1a", 0, 0, 0], ["Y", "1d", 0.5, 0.5, 0.5], ["Au", "2g", 0, 0, 0.3417], ["Au", "2h", 0.5, 0.5, 0.1775]], "relaxed_in": "r²SCAN", "starting_structure": "a calculated one from the Alexandria database"}, "values": {"plasma_frequency_eV": 4.73, "rms_fermi_velocity_1e5_m_per_s": 6.47, "resistivity_times_mean_free_path_1e-16_ohm_m2": 14.9, "lowest_plasma_frequency_eV": 4.49, "highest_plasma_frequency_eV": 5.17, "resistivity_times_mean_free_path_along_best_axis_1e-16_ohm_m2": 13.1, "resistivity_times_mean_free_path_along_worst_axis_1e-16_ohm_m2": 16.0}, "ground_state": {"method": "r²SCAN", "program": "dft", "energy_above_hull_meV_per_atom": 44, "magnetic_order": "none"}, "notes_on_the_results": {"notes": ["The plasma frequency is 4.49 eV in the ab plane and 5.17 along c, with a root mean square of 4.73. On their own k-mesh, these sums have 0.46 states per eV and atom at the Fermi level.", "The resistivity times λ is 16.0 × 10⁻¹⁶ Ω m² in the ab plane and 13.1 along c, with a harmonic mean of 14.9."]}, "run_times": {"this_property": ["r²SCAN single point with band energies, 2 runs (6 atoms, 300 k-points): 13 s (bands at 72 k-points) and 14 s (bands at 147 k-points) on 4 vCPUs (AMD EPYC).", "r²SCAN single point with band energies, 3 runs (6 atoms, 300 k-points): from 7 s (bands at 360 k-points) to 12 s (bands at 320 k-points) on 16 vCPUs (AMD EPYC), summing to 28 s.", "BoltzTraP2, band interpolation and Boltzmann transport, 3 runs (6 atoms, 5 bands): from 6 s (72 irreducible k-points) to 8 s (147 irreducible k-points) on 4 vCPUs (AMD EPYC), summing to 21 s.", "Together these used 11 vCPU-minutes."]}}